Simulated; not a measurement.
{"formula": "SrSe", "space_group": "Fm-3m", "property": "relaxed structure and ground state", "method": {"name": "PBE+D3", "program": "dft", "in_general": "The crystal is relaxed with density functional theory in a plane-wave PAW code, using PBE+D3, with spin. That is PBE, a GGA functional, with the D3(BJ) correction for dispersion forces. DFT starts from a learned potential's guess (PET-MAD or PET-OMat) where that lies near the starting structure, and from the starting structure too where the guess goes far. A few collinear magnetic orders are tried wherever a moment survives, and the relaxation keeps the starting symmetry unless such an order lowers it. All this is at 0 K, for perfectly ordered crystals, without zero-point energy, spin–orbit coupling or a Hubbard U."}, "values": {"volume_Å3_per_atom": 29.98, "density_g_per_cm3": 4.61, "formation_energy_eV_per_atom": -2.124, "band_gap_eV": 2.17, "least_direct_gap_eV": 2.74, "magnetic_order": "none"}, "structure": {"cell": {"a": 6.213}, "sites": [["Sr", "4a", 0, 0, 0], ["Se", "4b", 0.5, 0.5, 0.5]], "relaxed_in": "PBE+D3", "starting_structure": "a measured one from the Crystallography Open Database", "before_relaxation": {"space_group": "Fm-3m", "cell": {"a": 6.23}, "sites": [["Sr", "4a", 0, 0, 0], ["Se", "4b", 0.5, 0.5, 0.5]]}}, "measured": ["Measured at an unlisted temperature: a = 6.230 Å (Wyckoff, Crystal Structures, volume 1, 1963; COD 9008729). The relaxed volume is 0.8% smaller."], "notes_on_the_results": {"notes": ["Relaxed SrSe: space group Fm-3m, 2 atoms in the primitive cell, 29.98 Å³ per atom, 4.61 g/cm³", "Neighbours: Sr has 6 Se at 3.11 Å [SrSe₆ octahedron]. Se has 6 Sr at 3.11 Å.", "Formation energy: −2.124 eV per atom, from fcc Sr (space group Fm-3m) and trigonal Se (space group P3_121).", "Magnetism: no moments survive from a start with parallel spins.", "Band gap (PBE+D3): 2.17 eV, indirect, from Γ to X. The least direct gap is 2.74 eV, at X."]}, "run_times": {"this_calculation": ["PBE+D3 single point, 2 runs (2 atoms): 1 s (5×5×5 k-mesh, spin-polarised) and 1 s (9×9×9 k-mesh) on 4 vCPUs (Intel Xeon).", "PBE+D3 relaxation (2 atoms, 5×5×5 k-mesh, 4 steps): 5 s on 4 vCPUs (Intel Xeon).", "PBE+D3 single point with band energies, 2 runs (2 atoms, 6×6×6 k-mesh): 1 s (bands at 46 k-points) and 1 s (bands at 6 k-points) on 4 vCPUs (Intel Xeon).", "s-dftd3, D3 dispersion energies at several volumes (2 atoms): 1 s on 4 vCPUs (AMD EPYC).", "Together these used 40 vCPU-seconds."]}}